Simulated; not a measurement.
{"formula": "C8H8ClN3O5Ru", "space_group": "P-1", "property": "relaxed structure and formation energy", "method": {"name": "r²SCAN+rVV10", "program": "dft", "known_error": "On molecular and organic crystals with hydrogen in our tests, none with a Hubbard U, it put 14 formation energies 0.1 eV per atom below their measured enthalpies, and made volumes 5% too small, on average. Its competing phases and elements may have used any of our builds. Put on one zero, their energies agreed within 0.13 meV per atom in nine of ten, but about one magnetic run in fifty ended in another state."}, "notes": ["The hull is built from a list of measured and predicted phases of these elements, in the same method. Most of those were relaxed by a learned potential and then loosely by DFT, which in a few left the potential's cell as it was.", "In our tests the cohesive energies of 22 transition metals missed by 0.4 eV per atom on average, and a compound carries its elements' errors in proportion.", "The formation energy leaves out zero-point energy, which matters with so much hydrogen, and in our tests those of compounds rich in N–H bonds lay 0.06 to 0.19 eV per atom below their measured enthalpies.", "The cohesive energy is relative to free atoms, and not to free molecules.", "An organic compound can lie far above the hull and still keep, since its bonds change only over high barriers.", "The groups are judged by their atoms' distances, and leave out bonds to metals.", "A label such as C1 counts that element's sites, in the structure's order.", "The formation energy is relative to hcp Ru, graphite, O₂ molecules, N₂ molecules, H₂ molecules and Cl₂ molecules.", "Our list of phases has no other structure of this formula, so none was compared.", "In a crystal of molecules, the gap in r²SCAN+rVV10 was typically 35 to 45% narrower than by G₀W₀ in our tests."], "values": {"formation_energy_eV_per_atom": -0.426, "energy_above_hull_meV_per_atom": 246, "cohesive_energy_eV_per_atom": 4.93, "band_gap_eV": 2.55, "gap_is_direct": false, "least_direct_gap_eV": 2.64, "density_g_per_cm3": 2.13, "volume_Å3_per_atom": 10.88, "magnetic_order": "none", "covalent_groups_of_non_metals_per_formula_unit": {"C4H5N3O": 1, "CO": 2, "C2H3O2": 1}, "dimensions_of_bonding": 0, "is_polar": false, "nearest_neighbours_Å": {"O–H": 1.01, "N–H": 1.02, "C–H": 1.08, "C–O": 1.14, "C–N": 1.29, "Ru–C": 1.85, "H–Cl": 2.31}, "neighbours": {"Ru": "3 C (1 at 1.85, 1 at 1.86 and 1 at 2.03 Å), 2 N at 2.14 and 2.17 Å and 1 Cl at 2.44 Å [RuC₃N₂Cl octahedron, uneven bonds, angles 76 to 99°]", "C1": "2 N at 1.34 and 1.35 Å and 1 C at 1.43 Å", "C2 and C4": "1 O at 1.14 to 1.15 Å and 1 Ru at 1.85 to 1.86 Å (O–C–Ru 177 to 179°)", "C3, C7 and C8": "1 H at 1.08 to 1.09 Å, 1 N at 1.29 to 1.36 Å and 1 C at 1.38 to 1.43 Å (N–C–C 106 to 114°)", "C5": "2 O at 1.23 and 1.34 Å (120° apart) and 1 Ru at 2.03 Å", "C6": "3 H at 1.09 Å and 1 O at 1.44 Å", "O1": "2 C at 1.34 and 1.44 Å (117° apart)", "O2, O3 and O4": "1 C at 1.14 to 1.23 Å", "O5": "1 H at 1.01 Å and 1 N at 1.35 Å", "N1": "1 H at 1.02 Å and 2 C at 1.35 and 1.36 Å (C–N–C 108°)", "N2": "2 C at 1.34 and 1.36 Å (107° apart) and 1 Ru at 2.17 Å", "N3": "1 C at 1.29 Å, 1 O at 1.35 Å (C–N–O 117°) and 1 Ru at 2.14 Å", "H1": "1 N at 1.02 Å, facing 1 Cl at 2.31 Å (N–H···Cl 143°)", "H2, H3, H4, H5, H6 and H8": "1 C at 1.08 to 1.09 Å", "H7": "1 O at 1.01 Å, facing 1 O at 1.62 Å (O–H···O 164°)", "Cl": "1 H at 2.31 Å (bonded to another atom) and 1 Ru at 2.44 Å"}, "lowest_mixture_of_other_formulas": [{"formula": "NH4Cl", "space_group": "P-43m", "share_of_atoms": 0.231, "formation_energy_eV_per_atom": -0.706, "structure_is_from": "the Materials Project"}, {"formula": "C3H3O3N3", "space_group": "C2/c", "share_of_atoms": 0.231, "formation_energy_eV_per_atom": -0.711, "structure_is_from": "the Materials Project"}, {"formula": "NH4HCO3", "space_group": "Pccn", "share_of_atoms": 0.192, "formation_energy_eV_per_atom": -0.965, "structure_is_from": "the Materials Project"}, {"formula": "C", "share_of_atoms": 0.192}, {"formula": "CO2", "space_group": "Pa-3", "share_of_atoms": 0.115, "formation_energy_eV_per_atom": -1.384, "structure_is_from": "the Materials Project"}, {"formula": "Ru", "share_of_atoms": 0.038}], "energy_above_that_mixture_meV_per_atom": 246}, "structure": {"cell": {"a": 6.274, "b": 7.887, "c": 11.509, "alpha": 95.46, "beta": 89.7, "gamma": 93.92}, "sites": [["Ru", "2i", 0.0169, 0.2162, 0.2334], ["C", "2i", 0.0065, 0.4379, 0.6489], ["C", "2i", 0.1668, 0.2836, 0.105], ["C", "2i", 0.1864, 0.5079, 0.3975], ["C", "2i", 0.1998, 0.8972, 0.8602], ["C", "2i", 0.1893, 0.0061, 0.225], ["C", "2i", 0.263, 0.737, 0.128], ["C", "2i", 0.2807, 0.2968, 0.6933], ["C", "2i", 0.2935, 0.4556, 0.7548], ["O", "2i", 0.1307, 0.8799, 0.1424], ["O", "2i", 0.2639, 0.3255, 0.0263], ["O", "2i", 0.3388, 0.9643, 0.9144], ["O", "2i", 0.3425, 0.9925, 0.2891], ["O", "2i", 0.4079, 0.2956, 0.4002], ["N", "2i", 0.0992, 0.2885, 0.6278], ["N", "2i", 0.1233, 0.5417, 0.7264], ["N", "2i", 0.2323, 0.3563, 0.3566], ["H", "2i", 0.045, 0.1887, 0.57], ["H", "2i", 0.1878, 0.6503, 0.0587], ["H", "2i", 0.2676, 0.6747, 0.2084], ["H", "2i", 0.2844, 0.5848, 0.463], ["H", "2i", 0.3826, 0.1917, 0.6906], ["H", "2i", 0.4124, 0.5114, 0.8169], ["H", "2i", 0.4054, 0.1736, 0.3639], ["H", "2i", 0.4242, 0.7791, 0.1033], ["Cl", "2i", 0.1643, 0.882, 0.5945]], "relaxed_in": "r²SCAN+rVV10", "before_relaxation": {"source": "a measured one from the Crystallography Open Database", "space_group": "P-1", "cell": {"a": 6.337, "b": 7.966, "c": 11.725, "alpha": 96.6, "beta": 90.73, "gamma": 93.28}, "sites": [["Ru", "2i", 0.0225, 0.218, 0.2359], ["C", "2i", 0.0027, 0.437, 0.6471], ["C", "2i", 0.1703, 0.2841, 0.11], ["C", "2i", 0.1907, 0.5079, 0.3996], ["C", "2i", 0.1929, 0.8983, 0.8606], ["C", "2i", 0.1937, 0.009, 0.2253], ["C", "2i", 0.2596, 0.7368, 0.1295], ["C", "2i", 0.2738, 0.2971, 0.6921], ["C", "2i", 0.2864, 0.4542, 0.753], ["O", "2i", 0.1307, 0.8818, 0.143], ["O", "2i", 0.2641, 0.3221, 0.0343], ["O", "2i", 0.3281, 0.9665, 0.9153], ["O", "2i", 0.3485, 0.994, 0.2865], ["O", "2i", 0.4146, 0.2986, 0.402], ["N", "2i", 0.0936, 0.2888, 0.6261], ["N", "2i", 0.1178, 0.5411, 0.7245], ["N", "2i", 0.2354, 0.358, 0.358], ["H", "2i", 0.057, 0.1912, 0.5763], ["H", "2i", 0.1975, 0.6525, 0.0691], ["H", "2i", 0.2656, 0.687, 0.202], ["H", "2i", 0.2766, 0.5761, 0.4559], ["H", "2i", 0.3708, 0.211, 0.6951], ["H", "2i", 0.3955, 0.4964, 0.8068], ["H", "2i", 0.3996, 0.1864, 0.3715], ["H", "2i", 0.4028, 0.7728, 0.1082], ["Cl", "2i", 0.1548, 0.8792, 0.5996]]}}, "measured": ["Measured at 100 K: a = 6.337 Å, b = 7.966 Å, c = 11.725 Å, α = 96.60°, β = 90.73° and γ = 93.28° (Oresmaa et al., Dalton transactions, 2012; COD 7020010). The relaxed volume is 3.6% smaller. In the measured cell, the relaxed fractional coordinates put every atom but H within 0.11 Å of its measured place, and every H within 0.19 Å. A measured place of H is often rough, above all where it was found with X-rays, which hardly see H and put it too near the atom that it is bonded to."], "notes_on_the_results": {"notes": ["DFT reaches this structure both by itself and after a learned potential has taken the relaxation's first steps. No distortion of lower symmetry was looked for, except any that an order of spins or orbitals brings, so the crystal may be unstable against one.", "The strongest bonds, judged by their lengths, form separate RuC₈O₅N₃H₈Cl groups, and the shortest contact between those is H–Cl at 2.31 Å. Between atoms other than H it is O–O at 2.82 Å.", "No moments survive from a start with parallel spins.", "The band gap is indirect, from the zone-boundary point k = (0, 0.5, 0) to the zone-boundary point k = (0.5, −0.5, 0.5). The least direct gap lies at the zone-boundary point k = (0.5, −0.5, 0). Here k is in the reciprocal axes of the conventional cell."]}, "run_times": {"relaxation_and_ground_state": ["The learned potential PET-MAD, first guess at the structure, which DFT may not use (52 atoms): 24 s on 4 vCPUs (Intel Xeon).", "r²SCAN+rVV10 single point, 2 runs (52 atoms, 18 k-points, spin-polarised): 10 to 49 s each on 16 vCPUs.", "r²SCAN+rVV10 relaxation, 4 runs (52 atoms): from 8 s (18 k-points, 2 steps) to 41 s (18 k-points, 15 steps) on 16 vCPUs (AMD EPYC), summing to 88 s.", "r²SCAN+rVV10 single point with band energies, 3 runs (52 atoms, 18 k-points): from 11 s (bands at 15 k-points) to 23 s (bands at 80 k-points) on 16 vCPUs (AMD EPYC), summing to 51 s.", "Together these used 54 vCPU-minutes."]}}